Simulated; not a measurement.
{"formula": "Mg3Mo2Al18", "space_group": "Fd-3m", "property": "surface energy and work function", "of": {"face": "(1 0 0)", "terminations": ["4 Al, with Al at 0.62 Å beneath it as cut", "2 Al, with MgAl4 at 0.75 Å beneath it as cut"]}, "method": {"name": "r²SCAN on a slab", "program": "dft", "known_error": "In our r²SCAN tests, work functions were 0.2 eV too low on average and up to 0.7 (37 faces of 16 crystals), and five elements' mean surface energies within 21% of measurement; compounds' are untested."}, "notes": ["The surface stress is rough: in our test on one face of a metal, it went from 0.8 to 1.9 N/m with the mesh and the thickness.", "The cut breaks 24.5 Al–Al (2.70 to 2.96 Å), 18.9 Mg–Al (3.10 to 3.20 Å), 5.7 Mo–Al (2.59 to 2.84 Å) and 1.9 Mg–Mg (3.15 Å) bonds per nm², for the two new faces together.", "The slab's two sides differ, so its energy and stress are their means, and any pair of numbers is in the order of the terminations.", "The slab is bare and stoichiometric. A learned potential (PET-OMat) chose its cut and starting positions, from which r²SCAN relaxed it, with its middle held. A reconstruction may have been missed, and no other thickness was tried."], "values": {"mean_surface_energy_J_per_m2": 1.19, "work_function_eV": [4.33, 4.45], "mean_tensile_surface_stress_averaged_over_directions_N_per_m": 2.4, "outer_atoms_move_out_from_slab_middle_A": [{"Al": -0.07}, {"Al": 0.03}]}, "structure": {"origin_choice": 2, "cell": {"a": 14.565}, "sites": [["Mg", "8a", 0.125, 0.125, 0.125], ["Mg", "16c", 0, 0, 0], ["Mo", "16d", 0.5, 0.5, 0.5], ["Al", "48f", 0.4837, 0.125, 0.125], ["Al", "96g", 0.0588, 0.0588, 0.3238]], "relaxed_in": "r²SCAN", "starting_structure": "a calculated one from the Materials Project", "slab": {"atoms": 92, "thickness_A": 14.6, "surface_cell": {"a": 10.3, "b": 10.3, "gamma": 90.0}}}, "ground_state": {"method": "r²SCAN", "program": "dft", "energy_above_hull_meV_per_atom": 0, "magnetic_order": "none"}, "notes_on_the_results": {"notes": ["Another cut of this face gives 1.17 J/m², as the mean of its two sides."]}, "run_times": {"this_property": ["The learned potential PET-OMat, first guess at the structure, which DFT may not use (46 atoms): 10 s on 4 vCPUs (AMD EPYC).", "The learned potential PET-OMat, screening and relaxations of candidate slabs, 4 runs: from 86 s (at most 112 atoms, 1 face) to 5.0 min (at most 200 atoms, 4 faces) on 16 vCPUs (AMD EPYC), summing to 10 min.", "r²SCAN relaxation in a fixed cell, 7 runs (92 atoms, cell with vacuum): from 46 s (16 k-points, 5 steps) to 2.2 min (12 k-points, 9 steps) on 16 vCPUs (AMD EPYC), summing to 9.9 min.", "r²SCAN single point, 10 runs: from 55 s to 2.0 min (both of those: 92 atoms, 36 k-points, cell with vacuum) on 16 vCPUs (AMD EPYC), summing to 14 min.", "Together these used 9.1 vCPU-hours.", "These runs were for 7 cuts of its faces together."]}}